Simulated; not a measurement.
{"formula": "FePt9In2", "space_group": "P4/mmm", "property": "magnetic moments under pressure", "method": {"name": "r²SCAN, from cells of slightly less and more volume with the shape and atoms relaxed, at 0 K", "program": "dft", "known_error": "In our tests of r²SCAN on three strongly magnetic metals, the net moment's fall with pressure was within 12% of the measured one in two of them, but three times too small in YFe₂, and in 29 crystals whose d ln m/d ln V was 1 or more, another meta-GGA found no magnetic order in half, and typically differed by a factor of two in the rest."}, "notes": ["The values leave out spin–orbit coupling.", "The remaining notes are on the crystal's structure and ground state.", "r²SCAN can give a metal moments that are too large, or that the real one lacks, and can choose the wrong order."], "values": {"log_moment_slope_with_log_volume": 0.68, "hydrostatic_bulk_modulus_GPa": 227}, "structure": {"cell": {"a": 3.977, "c": 11.901}, "sites": [["Fe", "1a", 0, 0, 0], ["Pt", "1c", 0.5, 0.5, 0], ["Pt", "2e", 0, 0.5, 0.5], ["Pt", "2h", 0.5, 0.5, 0.3289], ["Pt", "4i", 0, 0.5, 0.1563], ["In", "2g", 0, 0, 0.3297]], "relaxed_in": "r²SCAN", "starting_structure": "a calculated one from the Alexandria database"}, "ground_state": {"method": "r²SCAN", "program": "dft", "energy_above_hull_meV_per_atom": 0, "magnetic_order": "ferromagnetic"}, "notes_on_the_results": {"notes": ["With 2% less and more volume (steps of 0.02 in ln V), and the shape and atoms relaxed, in the same magnetic order, the pressure changes by +4.78 and −4.29 GPa, which is a bulk modulus of 227 GPa. Each 1% of volume changes a by 0.33% and c by 0.34%.", "The integral of the spin density's size, which is 0.48 μB per atom, changes by −1.34% when squeezed and by +1.39% when stretched, so d ln m/d ln V is 0.68. The net moment changes by −0.066 and +0.068 μB per formula unit."]}, "run_times": {"this_property": ["r²SCAN relaxation in a fixed cell, 7 runs (12 atoms, 486 k-points, spin-polarised): from 14 s to 27 s (both of those: 2 steps) on 16 vCPUs (AMD EPYC), summing to 2.3 min."]}}